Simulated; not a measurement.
{"formula": "K2ZnCoF6", "space_group": "P4/mmm", "property": "refractive index and optical absorption", "method": {"name": "r²SCAN+U by independent particles, moved to HSE06's gap, without excitons, local fields, phonons or spin–orbit coupling", "program": "dft", "known_error": "We have no test on magnets, and in our tests on 54 other crystals with direct gaps over 1.2 eV, it missed the refractive index measured below the gap by 3% on average."}, "notes": ["In a magnet one shift for all transitions is crude, and those within an ion's own shell, which colour many such crystals, are missing.", "The onsets share the error of HSE06's gap. In our tests on 44 magnetic insulators of 3d metals, HSE06 missed the measured gap, mostly an edge of absorption, by 0.7 eV on average, and was usually too wide.", "The remaining notes are on the crystal's structure and ground state.", "In our tests on five chlorides and bromides, the gap in r²SCAN with a U was up to 1.5 eV too narrow. We have tested no fluoride, whose gap may be several eV too narrow.", "r²SCAN+U can choose the wrong magnetic order, or give one to a crystal that really has none."], "values": {"refractive_index_at_long_wavelengths": 1.49, "electronic_permittivity": 2.23, "refractive_index_at_589_nm": 1.5, "birefringence_at_long_wavelengths": 0.003, "birefringence_at_589_nm": 0.004, "abbe_number": 80, "onset_of_direct_absorption_at_1_per_μm_eV": 6.65, "onset_above_band_gap_eV": 1.54, "onset_of_direct_absorption_at_10_per_μm_eV": 7.39, "direct_absorption_at_589_nm_per_μm": 0, "efficiency_of_an_ideal_solar_cell_0.5_μm_thick_by_direct_absorption_percent": 0.0}, "structure": {"cell": {"a": 4.056, "c": 8.111}, "sites": [["K", "2g", 0, 0, 0.2494], ["Zn", "1c", 0.5, 0.5, 0], ["Co", "1d", 0.5, 0.5, 0.5], ["F", "2e", 0, 0.5, 0.5], ["F", "2f", 0, 0.5, 0], ["F", "2h", 0.5, 0.5, 0.2487]], "relaxed_in": "r²SCAN+U (U = 2.3 eV on Co)", "starting_structure": "a calculated one, made by putting other elements into a structure from the Materials Project or the Crystallography Open Database and relaxing it with the learned potential PET-OMat"}, "ground_state": {"method": "r²SCAN+U", "program": "dft", "energy_above_hull_meV_per_atom": 1, "magnetic_order": "antiferromagnetic"}, "notes_on_the_results": {"notes": ["Every transition is moved up by 1.18 eV, which makes the least direct gap 5.11 eV, as in HSE06. That is also its band gap.", "The transition across r²SCAN+U's least direct gap is forbidden or nearly so: its Kane energy 2|p|²/m is under 0.01 eV. No transition at that point up to 3.0 eV higher has a mean Kane energy of 1 eV.", "Direct absorption that is under 1 per μm, but can still matter in a thick piece, begins at the least direct gap of 5.11 eV.", "Some polarisation reaches 1 per μm at 6.34 eV, and at 6.84 eV all of them do, a spread of 0.50 eV. By axis, it is first reached at 6.48 eV across c and 6.80 eV along c. In between, the strongest absorption falls back to 0.39 per μm, at 6.56 eV.", "Up to 12 eV, the mean ε₂, smoothed by 0.1 eV, has peaks of 0.79 at 7.5 eV, 1.0 at 9.2 eV and 1.4 at 11.0 eV."]}, "run_times": {"this_property": ["HSE06 single point with band energies (20 atoms, 24 k-points, bands at 5 k-points, spin-polarised): 1.8 min on 16 vCPUs (Intel Xeon).", "r²SCAN+U single point with independent-particle optics (20 atoms, 150 k-points, 75-point k-mesh for the optics, 158 bands, k·p interpolation between the k-points, spin-polarised): 1.9 min on 16 vCPUs (Intel Xeon).", "r²SCAN+U single point with independent-particle optics (20 atoms, 150 k-points, 1 k-point for the optics, 45 empty bands, spin-polarised): 2.1 min on 16 vCPUs (Intel Xeon).", "Together these used 93 vCPU-minutes."]}}